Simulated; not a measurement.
{"material": "amorphous Lu₀.₉Hf₀.₁O₁.₅₅ on GaN", "family": "amorphous insulators on GaN and silicon carbide", "design": {"channel": "GaN", "host": "Lu", "guest": "Hf", "share": 0.1, "nitrogen": 0}, "what": "one periodic stack of amorphous Lu₀.₉Hf₀.₁O₁.₅₅ and GaN(0001), with two interfaces", "formula": "Ga120Hf4Lu36H18N120O71", "method": "Quenched from the melt with the learned potential PET-MAD, and partly relaxed in r²SCAN with the channel's inner planes held. The barriers use this stack's line-up, HSE06 edges for the channel, and dielectric-dependent PBE0 edges for the vibrating glass. The channel is two mirrored halves, whose backs are capped with hydrogen and face each other across a gap.", "check_against_measurements": {"summary": "Barriers for holes were compared with 18 photoemission values from three groups, mostly of simple oxides on GaN. A change of insulator within one group's values was 0.63 eV off, against 1.03 eV for predicting no change, but among the metal oxides alone it was hardly better than predicting no change. Barriers for electrons failed the same check (1.6 eV off, no better than no change), and oxynitrides, the interface's own dipole and the other properties are unchecked.", "properties": {"barrier for holes": {"bar": "missed, with an error in a change of 0.63 eV, where 0.5 was allowed and predicting no change gives 1.03", "least_change_taken_as_resolved": "0.65 eV"}}, "failed": {"barrier for electrons": "an error in a change of 1.63 eV, against a bar of 0.50 and 1.60 for predicting no change"}}, "known_limit": "Against 12 measured cases on GaN and SiC, ten of this method's conduction edges were within about 0.8 eV, as often high as low. MgO's was about 3 eV too low, and that of an oxide of Al and Ti 1.5 eV too high. So a change in the barrier for electrons between insulators was no better than predicting none.", "caveats": ["By our own rule, a cell is partly crystallised if its cations' strongest Bragg peak is over half a perfect crystal's. Glassy ones have 0.15 to 0.4 of it, and some lie between.", "The hybrid's gaps of these glasses can miss those of real films by about 2 eV either way. Silica's is 9.9 eV against a measured 8.9 (Afanas'ev and Stesmans, 2000), and MgO's barriers on GaN are 2.3 eV for holes and 0.1 for electrons, against a measured 1.2 and 2.8 (Supardan and colleagues, 2019)."], "quench_ps": 13.8, "partly_crystallised": false, "strongest_bragg_peak_of_the_cations": 0.463, "barriers_ev": {"electrons": 1.593, "holes": 1.072}, "r2scan_gap_at_one_k_point_ev": 1.849, "largest_force_left_ev_angstrom": 0.067, "structure_from_learned_potential": {"lattice_angstrom": [[9.567, 5.524, 0.0], [-9.567, 5.524, 0.0], [0.0, 0.0, 45.0]], "sites_fractional": [["Ga", 0.9997, 0.5002, 0.6239], ["Ga", 0.1622, 0.8273, 0.6248], ["Ga", 0.0065, 0.0067, 0.6238], ["Ga", 0.172, 0.3394, 0.623], ["Ga", 0.3399, 0.6717, 0.6216], ["Ga", 0.3336, 0.1642, 0.6238], ["Ga", 0.5009, 0.4976, 0.6229], ["Ga", 0.6732, 0.839, 0.6218], ["Ga", 0.507, 0.0017, 0.6231], ["Ga", 0.6683, 0.3347, 0.6246], ["Ga", 0.8332, 0.6698, 0.624], ["Ga", 0.8397, 0.1688, 0.6246], ["N", 0.1679, 0.6658, 0.6093], ["N", 0.3334, 0.9953, 0.6106], ["N", 0.1719, 0.1716, 0.6093], ["N", 0.3382, 0.5032, 0.6084], ["N", 0.506, 0.8378, 0.6082], ["N", 0.5011, 0.331, 0.6095], ["N", 0.6672, 0.6666, 0.6091], ["N", 0.8396, 0.005, 0.6088], ["N", 0.6723, 0.17, 0.6097], ["N", 0.8334, 0.5024, 0.6101], ["N", 0.0014, 0.8361, 0.6098], ["N", 0.0021, 0.3359, 0.6094], ["Ga", 0.1665, 0.6666, 0.5659], ["Ga", 0.3331, 0.9989, 0.5664], ["Ga", 0.1674, 0.1673, 0.5659], ["Ga", 0.3339, 0.5001, 0.5654], ["Ga", 0.5009, 0.8341, 0.5652], ["Ga", 0.5002, 0.3328, 0.566], ["Ga", 0.6668, 0.6664, 0.5657], ["Ga", 0.8346, 0.0013, 0.5657], ["Ga", 0.6678, 0.1674, 0.5662], ["Ga", 0.8332, 0.5002, 0.5663], ["Ga", 0.0003, 0.8338, 0.5662], ["Ga", 1.0, 0.3335, 0.566], ["N", 0.0, 0.5, 0.5516], ["N", 0.1667, 0.8333, 0.5516], ["N", 0.0, 0.0, 0.5516], ["N", 0.1667, 0.3333, 0.5516], ["N", 0.3333, 0.6667, 0.5516], ["N", 0.3333, 0.1667, 0.5516], ["N", 0.5, 0.5, 0.5516], ["N", 0.6667, 0.8333, 0.5516], ["N", 0.5, 0.0, 0.5516], ["N", 0.6667, 0.3333, 0.5516], ["N", 0.8333, 0.6667, 0.5516], ["N", 0.8333, 0.1667, 0.5516], ["Ga", 0.0, 0.5, 0.5081], ["Ga", 0.1667, 0.8333, 0.5081], ["Ga", 0.0, 0.0, 0.5081], ["Ga", 0.1667, 0.3333, 0.5081], ["Ga", 0.3333, 0.6667, 0.5081], ["Ga", 0.3333, 0.1667, 0.5081], ["Ga", 0.5, 0.5, 0.5081], ["Ga", 0.6667, 0.8333, 0.5081], ["Ga", 0.5, 0.0, 0.5081], ["Ga", 0.6667, 0.3333, 0.5081], ["Ga", 0.8333, 0.6667, 0.5081], ["Ga", 0.8333, 0.1667, 0.5081], ["N", 0.1667, 0.6667, 0.4938], ["N", 0.3333, 1.0, 0.4938], ["N", 0.1667, 0.1667, 0.4938], ["N", 0.3333, 0.5, 0.4938], ["N", 0.5, 0.8333, 0.4938], ["N", 0.5, 0.3333, 0.4938], ["N", 0.6667, 0.6667, 0.4938], ["N", 0.8333, 1.0, 0.4938], ["N", 0.6667, 0.1667, 0.4938], ["N", 0.8333, 0.5, 0.4938], ["N", 0.0, 0.8333, 0.4938], ["N", 1.0, 0.3333, 0.4938], ["Ga", 0.1667, 0.6667, 0.4504], ["Ga", 0.3333, 1.0, 0.4504], ["Ga", 0.1667, 0.1667, 0.4504], ["Ga", 0.3333, 0.5, 0.4504], ["Ga", 0.5, 0.8333, 0.4504], ["Ga", 0.5, 0.3333, 0.4504], ["Ga", 0.6667, 0.6667, 0.4504], ["Ga", 0.8333, 1.0, 0.4504], ["Ga", 0.6667, 0.1667, 0.4504], ["Ga", 0.8333, 0.5, 0.4504], ["Ga", 0.0, 0.8333, 0.4504], ["Ga", 1.0, 0.3333, 0.4504], ["N", 0.0, 0.5, 0.4361], ["N", 0.1667, 0.8333, 0.4361], ["N", 0.0, 0.0, 0.4361], ["N", 0.1667, 0.3333, 0.4361], ["N", 0.3333, 0.6667, 0.4361], ["N", 0.3333, 0.1667, 0.4361], ["N", 0.5, 0.5, 0.4361], ["N", 0.6667, 0.8333, 0.4361], ["N", 0.5, 0.0, 0.4361], ["N", 0.6667, 0.3333, 0.4361], ["N", 0.8333, 0.6667, 0.4361], ["N", 0.8333, 0.1667, 0.4361], ["Ga", 0.0, 0.5, 0.3926], ["Ga", 0.1667, 0.8333, 0.3926], ["Ga", 0.0, 0.0, 0.3926], ["Ga", 0.1667, 0.3333, 0.3926], ["Ga", 0.3333, 0.6667, 0.3926], ["Ga", 0.3333, 0.1667, 0.3926], ["Ga", 0.5, 0.5, 0.3926], ["Ga", 0.6667, 0.8333, 0.3926], ["Ga", 0.5, 0.0, 0.3926], ["Ga", 0.6667, 0.3333, 0.3926], ["Ga", 0.8333, 0.6667, 0.3926], ["Ga", 0.8333, 0.1667, 0.3926], ["N", 0.1667, 0.6667, 0.3784], ["N", 0.3333, 1.0, 0.3784], ["N", 0.1667, 0.1667, 0.3784], ["N", 0.3333, 0.5, 0.3784], ["N", 0.5, 0.8333, 0.3784], ["N", 0.5, 0.3333, 0.3784], ["N", 0.6667, 0.6667, 0.3784], ["N", 0.8333, 1.0, 0.3784], ["N", 0.6667, 0.1667, 0.3784], ["N", 0.8333, 0.5, 0.3784], ["N", 0.0, 0.8333, 0.3784], ["N", 1.0, 0.3333, 0.3784], ["H", 0.3333, 1.0, 0.3557], ["H", 0.1667, 0.1667, 0.3557], ["H", 0.3333, 0.5, 0.3557], ["H", 0.5, 0.8333, 0.3557], ["H", 0.6667, 0.6667, 0.3557], ["H", 0.6667, 0.1667, 0.3557], ["H", 0.8333, 0.5, 0.3557], ["H", 0.0, 0.8333, 0.3557], ["H", 1.0, 0.3333, 0.3557], ["Ga", 0.9948, 0.4985, 0.0078], ["Ga", 0.1637, 0.8358, 0.0085], ["Ga", 0.9971, 0.002, 0.9989], ["Ga", 0.1658, 0.3383, 0.9969], ["Ga", 0.3344, 0.671, 0.9995], ["Ga", 0.3307, 0.1702, 0.9991], ["Ga", 0.4952, 0.5056, 0.9989], ["Ga", 0.6668, 0.8347, 0.9991], ["Ga", 0.5037, 0.0087, 0.0006], ["Ga", 0.6609, 0.3365, 0.9998], ["Ga", 0.832, 0.6674, 0.9998], ["Ga", 0.8287, 0.167, 0.0009], ["N", 0.1638, 0.6674, 0.0145], ["N", 0.3321, 0.0027, 0.0143], ["N", 0.1635, 0.1704, 0.013], ["N", 0.3274, 0.5027, 0.0141], ["N", 0.4999, 0.8376, 0.014], ["N", 0.4949, 0.3367, 0.0142], ["N", 0.665, 0.6676, 0.0141], ["N", 0.8321, 0.0012, 0.0143], ["N", 0.667, 0.1741, 0.0155], ["N", 0.8298, 0.5005, 0.0151], ["N", 0.9984, 0.8376, 0.0154], ["N", 0.9994, 0.3341, 0.0146], ["Ga", 0.1682, 0.6664, 0.0594], ["Ga", 0.3358, 0.003, 0.0585], ["Ga", 0.1663, 0.1674, 0.0567], ["Ga", 0.3326, 0.4995, 0.0572], ["Ga", 0.501, 0.8341, 0.0573], ["Ga", 0.4993, 0.3342, 0.0573], ["Ga", 0.6655, 0.6666, 0.0573], ["Ga", 0.8329, 0.9995, 0.0575], ["Ga", 0.6673, 0.1681, 0.0581], ["Ga", 0.8307, 0.4997, 0.0587], ["Ga", 0.9976, 0.8342, 0.0588], ["Ga", 0.0006, 0.3312, 0.0583], ["N", 0.0, 0.5, 0.0719], ["N", 0.1667, 0.8333, 0.0719], ["N", 0.0, 0.0, 0.0719], ["N", 0.1667, 0.3333, 0.0719], ["N", 0.3333, 0.6667, 0.0719], ["N", 0.3333, 0.1667, 0.0719], ["N", 0.5, 0.5, 0.0719], ["N", 0.6667, 0.8333, 0.0719], ["N", 0.5, 0.0, 0.0719], ["N", 0.6667, 0.3333, 0.0719], ["N", 0.8333, 0.6667, 0.0719], ["N", 0.8333, 0.1667, 0.0719], ["Ga", 0.0, 0.5, 0.1154], ["Ga", 0.1667, 0.8333, 0.1154], ["Ga", 0.0, 0.0, 0.1154], ["Ga", 0.1667, 0.3333, 0.1154], ["Ga", 0.3333, 0.6667, 0.1154], ["Ga", 0.3333, 0.1667, 0.1154], ["Ga", 0.5, 0.5, 0.1154], ["Ga", 0.6667, 0.8333, 0.1154], ["Ga", 0.5, 0.0, 0.1154], ["Ga", 0.6667, 0.3333, 0.1154], ["Ga", 0.8333, 0.6667, 0.1154], ["Ga", 0.8333, 0.1667, 0.1154], ["N", 0.1667, 0.6667, 0.1297], ["N", 0.3333, 1.0, 0.1297], ["N", 0.1667, 0.1667, 0.1297], ["N", 0.3333, 0.5, 0.1297], ["N", 0.5, 0.8333, 0.1297], ["N", 0.5, 0.3333, 0.1297], ["N", 0.6667, 0.6667, 0.1297], ["N", 0.8333, 1.0, 0.1297], ["N", 0.6667, 0.1667, 0.1297], ["N", 0.8333, 0.5, 0.1297], ["N", 0.0, 0.8333, 0.1297], ["N", 1.0, 0.3333, 0.1297], ["Ga", 0.1667, 0.6667, 0.1731], ["Ga", 0.3333, 1.0, 0.1731], ["Ga", 0.1667, 0.1667, 0.1731], ["Ga", 0.3333, 0.5, 0.1731], ["Ga", 0.5, 0.8333, 0.1731], ["Ga", 0.5, 0.3333, 0.1731], ["Ga", 0.6667, 0.6667, 0.1731], ["Ga", 0.8333, 1.0, 0.1731], ["Ga", 0.6667, 0.1667, 0.1731], ["Ga", 0.8333, 0.5, 0.1731], ["Ga", 0.0, 0.8333, 0.1731], ["Ga", 1.0, 0.3333, 0.1731], ["N", 0.0, 0.5, 0.1874], ["N", 0.1667, 0.8333, 0.1874], ["N", 0.0, 0.0, 0.1874], ["N", 0.1667, 0.3333, 0.1874], ["N", 0.3333, 0.6667, 0.1874], ["N", 0.3333, 0.1667, 0.1874], ["N", 0.5, 0.5, 0.1874], ["N", 0.6667, 0.8333, 0.1874], ["N", 0.5, 0.0, 0.1874], ["N", 0.6667, 0.3333, 0.1874], ["N", 0.8333, 0.6667, 0.1874], ["N", 0.8333, 0.1667, 0.1874], ["Ga", 0.0, 0.5, 0.2309], ["Ga", 0.1667, 0.8333, 0.2309], ["Ga", 0.0, 0.0, 0.2309], ["Ga", 0.1667, 0.3333, 0.2309], ["Ga", 0.3333, 0.6667, 0.2309], ["Ga", 0.3333, 0.1667, 0.2309], ["Ga", 0.5, 0.5, 0.2309], ["Ga", 0.6667, 0.8333, 0.2309], ["Ga", 0.5, 0.0, 0.2309], ["Ga", 0.6667, 0.3333, 0.2309], ["Ga", 0.8333, 0.6667, 0.2309], ["Ga", 0.8333, 0.1667, 0.2309], ["N", 0.1667, 0.6667, 0.2451], ["N", 0.3333, 1.0, 0.2451], ["N", 0.1667, 0.1667, 0.2451], ["N", 0.3333, 0.5, 0.2451], ["N", 0.5, 0.8333, 0.2451], ["N", 0.5, 0.3333, 0.2451], ["N", 0.6667, 0.6667, 0.2451], ["N", 0.8333, 1.0, 0.2451], ["N", 0.6667, 0.1667, 0.2451], ["N", 0.8333, 0.5, 0.2451], ["N", 0.0, 0.8333, 0.2451], ["N", 1.0, 0.3333, 0.2451], ["H", 0.3333, 1.0, 0.2677], ["H", 0.1667, 0.1667, 0.2677], ["H", 0.3333, 0.5, 0.2677], ["H", 0.5, 0.8333, 0.2677], ["H", 0.6667, 0.6667, 0.2677], ["H", 0.6667, 0.1667, 0.2677], ["H", 0.8333, 0.5, 0.2677], ["H", 0.0, 0.8333, 0.2677], ["H", 1.0, 0.3333, 0.2677], ["O", 0.3293, 0.6906, 0.9594], ["Lu", 0.7526, 0.0547, 0.8733], ["O", 0.8455, 0.175, 0.6662], ["O", 0.5254, 0.0357, 0.9609], ["Lu", 0.1916, 0.7526, 0.7552], ["O", 0.982, 0.8109, 0.7208], ["O", 0.1339, 0.5577, 0.9], ["O", 0.7532, 0.6309, 0.7863], ["O", 0.6752, 0.7532, 0.7231], ["O", 0.3926, 0.8342, 0.7741], ["O", 0.8746, 0.2425, 0.9014], ["Lu", 0.0004, 0.4016, 0.867], ["O", 0.5366, 0.5045, 0.8377], ["O", 0.6934, 0.6283, 0.8921], ["Lu", 0.414, 0.2879, 0.8043], ["Lu", 0.4757, 0.9018, 0.8185], ["O", 0.1498, 0.8102, 0.6665], ["O", 0.0011, 0.7682, 0.8437], ["O", 0.5019, 0.4286, 0.7357], ["Lu", 0.9174, 0.8776, 0.8675], ["O", 0.629, 0.0609, 0.7861], ["O", 0.844, 0.4332, 0.7823], ["O", 0.3792, 0.6241, 0.7208], ["Lu", 0.6901, 0.2057, 0.9332], ["O", 0.2783, 0.9493, 0.7308], ["O", 0.0028, 0.5161, 0.6652], ["Hf", 0.9644, 0.6446, 0.6922], ["Lu", 0.6184, 0.6878, 0.8088], ["O", 0.6494, 0.3463, 0.9595], ["O", 0.4404, 0.6049, 0.7794], ["Lu", 0.8559, 0.8669, 0.6896], ["O", 0.6028, 0.0804, 0.8449], ["Lu", 0.1499, 0.0402, 0.7436], ["Lu", 0.6886, 0.4566, 0.7563], ["O", 0.8075, 0.2292, 0.724], ["Lu", 0.4768, 0.347, 0.9359], ["O", 0.3991, 0.4442, 0.8954], ["O", 0.4413, 0.7001, 0.8363], ["Lu", 0.3091, 0.421, 0.7454], ["Lu", 0.9629, 0.5996, 0.8117], ["O", 0.5712, 0.2766, 0.901], ["Lu", 0.7877, 0.0682, 0.7527], ["O", 0.1466, 0.3475, 0.9563], ["Lu", 0.6444, 0.432, 0.867], ["O", 0.1147, 0.5909, 0.8397], ["O", 0.4128, 0.2259, 0.8494], ["Lu", 0.0376, 0.1863, 0.8104], ["O", 0.5229, 0.0112, 0.6649], ["O", 0.9344, 0.0257, 0.7271], ["O", 0.1617, 0.1613, 0.9081], ["Hf", 0.6822, 0.1762, 0.6878], ["O", 0.1744, 0.3627, 0.6634], ["O", 0.8412, 0.6859, 0.6656], ["O", 0.1067, 0.6245, 0.719], ["Lu", 0.5101, 0.863, 0.9375], ["Lu", 0.4803, 0.0715, 0.7561], ["Lu", 0.255, 0.5381, 0.8128], ["O", 0.8325, 0.176, 0.9608], ["O", 0.0869, 0.0654, 0.8448], ["Lu", 0.2528, 0.2619, 0.869], ["O", 0.8866, 0.199, 0.8398], ["O", 0.5752, 0.276, 0.7842], ["O", 0.0018, 0.8232, 0.9043], ["Lu", 0.2808, 0.5284, 0.9277], ["O", 0.0125, 0.0032, 0.7844], ["O", 0.8153, 0.4278, 0.8466], ["Lu", 0.8633, 0.8144, 0.7597], ["O", 0.5908, 0.0254, 0.9037], ["Lu", 0.189, 0.5382, 0.6873], ["O", 0.5808, 0.9591, 0.7289], ["Lu", 0.3333, 0.9765, 0.6849], ["O", 0.6975, 0.8573, 0.7772], ["O", 0.6684, 0.834, 0.9582], ["O", 0.661, 0.3231, 0.6662], ["Lu", 0.966, 0.4178, 0.7465], ["Hf", 0.523, 0.7728, 0.7485], ["Lu", 0.4508, 0.0729, 0.8755], ["O", 0.6872, 0.8414, 0.6624], ["O", 0.4564, 0.7114, 0.9034], ["Lu", 0.1494, 0.9462, 0.8153], ["O", 0.0124, 0.0285, 0.6646], ["Lu", 0.1476, 0.7487, 0.8771], ["O", 0.2875, 0.9308, 0.9039], ["Lu", 0.1658, 0.9964, 0.9296], ["O", 0.9228, 0.2393, 0.7801], ["O", 0.116, 0.38, 0.7231], ["Lu", 0.9793, 0.1604, 0.9319], ["Lu", 0.468, 0.3199, 0.6928], ["O", 0.2423, 0.2236, 0.719], ["O", 0.8322, 0.5031, 0.7218], ["O", 0.8648, 0.6792, 0.9613], ["Lu", 0.5269, 0.6715, 0.6839], ["O", 0.5015, 0.4904, 0.6644], ["O", 0.4683, 0.505, 0.9589], ["Lu", 0.0438, 0.2011, 0.6927], ["O", 0.9936, 0.9909, 0.9578], ["O", 0.8509, 0.9712, 0.9026], ["Hf", 0.5297, 0.6409, 0.8732], ["O", 0.7066, 0.8229, 0.8506], ["O", 0.334, 0.1475, 0.6648], ["Lu", 0.754, 0.2465, 0.8099], ["O", 0.0554, 0.7842, 0.7821], ["O", 0.1284, 0.5611, 0.7799], ["O", 0.1648, 0.3675, 0.8462], ["O", 0.2471, 0.3322, 0.7909], ["O", 0.3058, 0.9079, 0.8412], ["O", 0.3622, 0.6837, 0.6623], ["Lu", 0.8077, 0.7818, 0.9322], ["O", 0.301, 0.0869, 0.7827], ["O", 0.5236, 0.1763, 0.7142], ["O", 0.3273, 0.1613, 0.9583]]}, "structure_after_r2scan": {"lattice_angstrom": [[9.567, 5.524, 0.0], [-9.567, 5.524, 0.0], [0.0, 0.0, 45.0]], "sites_fractional": [["Ga", 0.0001, 0.4974, 0.6238], ["Ga", 0.1603, 0.824, 0.6231], ["Ga", 0.0044, 0.0067, 0.624], ["Ga", 0.1698, 0.3363, 0.6231], ["Ga", 0.3422, 0.6685, 0.6218], ["Ga", 0.3329, 0.1619, 0.624], ["Ga", 0.4993, 0.4938, 0.6219], ["Ga", 0.6715, 0.8348, 0.6225], ["Ga", 0.5058, 1.0, 0.6236], ["Ga", 0.6667, 0.3301, 0.6251], ["Ga", 0.8315, 0.6669, 0.6241], ["Ga", 0.835, 0.1658, 0.6231], ["N", 0.1691, 0.6629, 0.6091], ["N", 0.3324, 0.993, 0.6104], ["N", 0.1715, 0.1695, 0.6093], ["N", 0.3362, 0.4992, 0.608], ["N", 0.5062, 0.8368, 0.6084], ["N", 0.5005, 0.3269, 0.6092], ["N", 0.6661, 0.6638, 0.6088], ["N", 0.8368, 0.0015, 0.6086], ["N", 0.6687, 0.1667, 0.6092], ["N", 0.8328, 0.4995, 0.6105], ["N", 0.9992, 0.8348, 0.6098], ["N", 0.0003, 0.3327, 0.609], ["Ga", 0.1669, 0.666, 0.5659], ["Ga", 0.3334, 0.999, 0.5665], ["Ga", 0.1674, 0.1672, 0.5661], ["Ga", 0.3335, 0.4995, 0.5654], ["Ga", 0.5011, 0.8343, 0.5655], ["Ga", 0.5002, 0.3321, 0.5661], ["Ga", 0.6668, 0.6663, 0.5658], ["Ga", 0.834, 0.0005, 0.5658], ["Ga", 0.667, 0.1669, 0.5661], ["Ga", 0.8329, 0.4997, 0.5666], ["Ga", 0.9996, 0.8338, 0.5662], ["Ga", 1.0, 0.3334, 0.566], ["N", 0.0, 0.5, 0.5516], ["N", 0.1667, 0.8333, 0.5516], ["N", 0.0, 0.0, 0.5516], ["N", 0.1667, 0.3333, 0.5516], ["N", 0.3333, 0.6667, 0.5516], ["N", 0.3333, 0.1667, 0.5516], ["N", 0.5, 0.5, 0.5516], ["N", 0.6667, 0.8333, 0.5516], ["N", 0.5, 0.0, 0.5516], ["N", 0.6667, 0.3333, 0.5516], ["N", 0.8333, 0.6667, 0.5516], ["N", 0.8333, 0.1667, 0.5516], ["Ga", 0.0, 0.5, 0.5081], ["Ga", 0.1667, 0.8333, 0.5081], ["Ga", 0.0, 0.0, 0.5081], ["Ga", 0.1667, 0.3333, 0.5081], ["Ga", 0.3333, 0.6667, 0.5081], ["Ga", 0.3333, 0.1667, 0.5081], ["Ga", 0.5, 0.5, 0.5081], ["Ga", 0.6667, 0.8333, 0.5081], ["Ga", 0.5, 0.0, 0.5081], ["Ga", 0.6667, 0.3333, 0.5081], ["Ga", 0.8333, 0.6667, 0.5081], ["Ga", 0.8333, 0.1667, 0.5081], ["N", 0.1667, 0.6667, 0.4938], ["N", 0.3333, 1.0, 0.4938], ["N", 0.1667, 0.1667, 0.4938], ["N", 0.3333, 0.5, 0.4938], ["N", 0.5, 0.8333, 0.4938], ["N", 0.5, 0.3333, 0.4938], ["N", 0.6667, 0.6667, 0.4938], ["N", 0.8333, 1.0, 0.4938], ["N", 0.6667, 0.1667, 0.4938], ["N", 0.8333, 0.5, 0.4938], ["N", 0.0, 0.8333, 0.4938], ["N", 1.0, 0.3333, 0.4938], ["Ga", 0.1667, 0.6667, 0.4504], ["Ga", 0.3333, 1.0, 0.4504], ["Ga", 0.1667, 0.1667, 0.4504], ["Ga", 0.3333, 0.5, 0.4504], ["Ga", 0.5, 0.8333, 0.4504], ["Ga", 0.5, 0.3333, 0.4504], ["Ga", 0.6667, 0.6667, 0.4504], ["Ga", 0.8333, 1.0, 0.4504], ["Ga", 0.6667, 0.1667, 0.4504], ["Ga", 0.8333, 0.5, 0.4504], ["Ga", 0.0, 0.8333, 0.4504], ["Ga", 1.0, 0.3333, 0.4504], ["N", 0.0, 0.5, 0.4361], ["N", 0.1667, 0.8333, 0.4361], ["N", 0.0, 0.0, 0.4361], ["N", 0.1667, 0.3333, 0.4361], ["N", 0.3333, 0.6667, 0.4361], ["N", 0.3333, 0.1667, 0.4361], ["N", 0.5, 0.5, 0.4361], ["N", 0.6667, 0.8333, 0.4361], ["N", 0.5, 0.0, 0.4361], ["N", 0.6667, 0.3333, 0.4361], ["N", 0.8333, 0.6667, 0.4361], ["N", 0.8333, 0.1667, 0.4361], ["Ga", 0.0, 0.5, 0.3926], ["Ga", 0.1667, 0.8333, 0.3926], ["Ga", 0.0, 0.0, 0.3926], ["Ga", 0.1667, 0.3333, 0.3926], ["Ga", 0.3333, 0.6667, 0.3926], ["Ga", 0.3333, 0.1667, 0.3926], ["Ga", 0.5, 0.5, 0.3926], ["Ga", 0.6667, 0.8333, 0.3926], ["Ga", 0.5, 0.0, 0.3926], ["Ga", 0.6667, 0.3333, 0.3926], ["Ga", 0.8333, 0.6667, 0.3926], ["Ga", 0.8333, 0.1667, 0.3926], ["N", 0.1667, 0.6667, 0.3784], ["N", 0.3333, 1.0, 0.3784], ["N", 0.1667, 0.1667, 0.3784], ["N", 0.3333, 0.5, 0.3784], ["N", 0.5, 0.8333, 0.3784], ["N", 0.5, 0.3333, 0.3784], ["N", 0.6667, 0.6667, 0.3784], ["N", 0.8333, 1.0, 0.3784], ["N", 0.6667, 0.1667, 0.3784], ["N", 0.8333, 0.5, 0.3784], ["N", 0.0, 0.8333, 0.3784], ["N", 1.0, 0.3333, 0.3784], ["H", 0.3333, 1.0, 0.3557], ["H", 0.1667, 0.1667, 0.3557], ["H", 0.3333, 0.5, 0.3557], ["H", 0.5, 0.8333, 0.3557], ["H", 0.6667, 0.6667, 0.3557], ["H", 0.6667, 0.1667, 0.3557], ["H", 0.8333, 0.5, 0.3557], ["H", 0.0, 0.8333, 0.3557], ["H", 1.0, 0.3333, 0.3557], ["Ga", 0.9954, 0.4976, 0.007], ["Ga", 0.1644, 0.8343, 0.0082], ["Ga", 0.9976, 0.9999, 0.9986], ["Ga", 0.1664, 0.3371, 0.9965], ["Ga", 0.3355, 0.67, 0.999], ["Ga", 0.3308, 0.168, 0.9991], ["Ga", 0.4959, 0.5038, 0.9982], ["Ga", 0.6681, 0.8334, 0.9987], ["Ga", 0.5049, 0.0074, 0.0001], ["Ga", 0.661, 0.3346, 0.9994], ["Ga", 0.8323, 0.6651, 0.9995], ["Ga", 0.8298, 0.1659, 0.0006], ["N", 0.165, 0.6663, 0.0143], ["N", 0.3333, 0.0012, 0.0143], ["N", 0.1637, 0.1689, 0.0129], ["N", 0.3288, 0.5019, 0.0138], ["N", 0.5012, 0.8364, 0.0138], ["N", 0.4953, 0.3353, 0.0141], ["N", 0.6656, 0.6661, 0.0138], ["N", 0.8329, 0.9999, 0.0142], ["N", 0.6678, 0.1728, 0.0153], ["N", 0.83, 0.4985, 0.015], ["N", 0.9986, 0.8355, 0.0152], ["N", 0.0005, 0.3336, 0.0144], ["Ga", 0.1682, 0.6662, 0.0591], ["Ga", 0.336, 0.0029, 0.0583], ["Ga", 0.1661, 0.1674, 0.0565], ["Ga", 0.3327, 0.4993, 0.0568], ["Ga", 0.5012, 0.834, 0.057], ["Ga", 0.4994, 0.3343, 0.0571], ["Ga", 0.6654, 0.6663, 0.057], ["Ga", 0.8329, 0.9993, 0.0572], ["Ga", 0.6673, 0.1681, 0.0578], ["Ga", 0.8307, 0.4994, 0.0584], ["Ga", 0.9975, 0.834, 0.0585], ["Ga", 0.0007, 0.3312, 0.058], ["N", 0.0, 0.5, 0.0719], ["N", 0.1667, 0.8333, 0.0719], ["N", 0.0, 0.0, 0.0719], ["N", 0.1667, 0.3333, 0.0719], ["N", 0.3333, 0.6667, 0.0719], ["N", 0.3333, 0.1667, 0.0719], ["N", 0.5, 0.5, 0.0719], ["N", 0.6667, 0.8333, 0.0719], ["N", 0.5, 0.0, 0.0719], ["N", 0.6667, 0.3333, 0.0719], ["N", 0.8333, 0.6667, 0.0719], ["N", 0.8333, 0.1667, 0.0719], ["Ga", 0.0, 0.5, 0.1154], ["Ga", 0.1667, 0.8333, 0.1154], ["Ga", 0.0, 0.0, 0.1154], ["Ga", 0.1667, 0.3333, 0.1154], ["Ga", 0.3333, 0.6667, 0.1154], ["Ga", 0.3333, 0.1667, 0.1154], ["Ga", 0.5, 0.5, 0.1154], ["Ga", 0.6667, 0.8333, 0.1154], ["Ga", 0.5, 0.0, 0.1154], ["Ga", 0.6667, 0.3333, 0.1154], ["Ga", 0.8333, 0.6667, 0.1154], ["Ga", 0.8333, 0.1667, 0.1154], ["N", 0.1667, 0.6667, 0.1297], ["N", 0.3333, 1.0, 0.1297], ["N", 0.1667, 0.1667, 0.1297], ["N", 0.3333, 0.5, 0.1297], ["N", 0.5, 0.8333, 0.1297], ["N", 0.5, 0.3333, 0.1297], ["N", 0.6667, 0.6667, 0.1297], ["N", 0.8333, 1.0, 0.1297], ["N", 0.6667, 0.1667, 0.1297], ["N", 0.8333, 0.5, 0.1297], ["N", 0.0, 0.8333, 0.1297], ["N", 1.0, 0.3333, 0.1297], ["Ga", 0.1667, 0.6667, 0.1731], ["Ga", 0.3333, 1.0, 0.1731], ["Ga", 0.1667, 0.1667, 0.1731], ["Ga", 0.3333, 0.5, 0.1731], ["Ga", 0.5, 0.8333, 0.1731], ["Ga", 0.5, 0.3333, 0.1731], ["Ga", 0.6667, 0.6667, 0.1731], ["Ga", 0.8333, 1.0, 0.1731], ["Ga", 0.6667, 0.1667, 0.1731], ["Ga", 0.8333, 0.5, 0.1731], ["Ga", 0.0, 0.8333, 0.1731], ["Ga", 1.0, 0.3333, 0.1731], ["N", 0.0, 0.5, 0.1874], ["N", 0.1667, 0.8333, 0.1874], ["N", 0.0, 0.0, 0.1874], ["N", 0.1667, 0.3333, 0.1874], ["N", 0.3333, 0.6667, 0.1874], ["N", 0.3333, 0.1667, 0.1874], ["N", 0.5, 0.5, 0.1874], ["N", 0.6667, 0.8333, 0.1874], ["N", 0.5, 0.0, 0.1874], ["N", 0.6667, 0.3333, 0.1874], ["N", 0.8333, 0.6667, 0.1874], ["N", 0.8333, 0.1667, 0.1874], ["Ga", 0.0, 0.5, 0.2309], ["Ga", 0.1667, 0.8333, 0.2309], ["Ga", 0.0, 0.0, 0.2309], ["Ga", 0.1667, 0.3333, 0.2309], ["Ga", 0.3333, 0.6667, 0.2309], ["Ga", 0.3333, 0.1667, 0.2309], ["Ga", 0.5, 0.5, 0.2309], ["Ga", 0.6667, 0.8333, 0.2309], ["Ga", 0.5, 0.0, 0.2309], ["Ga", 0.6667, 0.3333, 0.2309], ["Ga", 0.8333, 0.6667, 0.2309], ["Ga", 0.8333, 0.1667, 0.2309], ["N", 0.1667, 0.6667, 0.2451], ["N", 0.3333, 1.0, 0.2451], ["N", 0.1667, 0.1667, 0.2451], ["N", 0.3333, 0.5, 0.2451], ["N", 0.5, 0.8333, 0.2451], ["N", 0.5, 0.3333, 0.2451], ["N", 0.6667, 0.6667, 0.2451], ["N", 0.8333, 1.0, 0.2451], ["N", 0.6667, 0.1667, 0.2451], ["N", 0.8333, 0.5, 0.2451], ["N", 0.0, 0.8333, 0.2451], ["N", 1.0, 0.3333, 0.2451], ["H", 0.3333, 1.0, 0.2677], ["H", 0.1667, 0.1667, 0.2677], ["H", 0.3333, 0.5, 0.2677], ["H", 0.5, 0.8333, 0.2677], ["H", 0.6667, 0.6667, 0.2677], ["H", 0.6667, 0.1667, 0.2677], ["H", 0.8333, 0.5, 0.2677], ["H", 0.0, 0.8333, 0.2677], ["H", 1.0, 0.3333, 0.2677], ["O", 0.3309, 0.6879, 0.9588], ["Lu", 0.7545, 0.0484, 0.8725], ["O", 0.8302, 0.1685, 0.6642], ["O", 0.5288, 0.0318, 0.9605], ["Lu", 0.1933, 0.7596, 0.7544], ["O", 0.9835, 0.804, 0.7202], ["O", 0.1365, 0.5527, 0.8998], ["O", 0.747, 0.6247, 0.7832], ["O", 0.6879, 0.7756, 0.7234], ["O", 0.3966, 0.8426, 0.7727], ["O", 0.8784, 0.2369, 0.9012], ["Lu", 0.0015, 0.3968, 0.8668], ["O", 0.5378, 0.5007, 0.837], ["O", 0.7006, 0.6312, 0.8901], ["Lu", 0.4136, 0.2887, 0.8063], ["Lu", 0.4768, 0.8988, 0.8177], ["O", 0.1439, 0.8019, 0.6645], ["O", 0.0017, 0.7609, 0.8434], ["O", 0.5293, 0.4745, 0.7272], ["Lu", 0.9129, 0.8651, 0.8671], ["O", 0.633, 0.0654, 0.7854], ["O", 0.8425, 0.4285, 0.7808], ["O", 0.388, 0.6375, 0.7204], ["Lu", 0.6938, 0.2036, 0.9327], ["O", 0.287, 0.9612, 0.7299], ["O", 0.0078, 0.5131, 0.6649], ["Hf", 0.965, 0.6379, 0.692], ["Lu", 0.6196, 0.6851, 0.8071], ["O", 0.6464, 0.3397, 0.9592], ["O", 0.4436, 0.6123, 0.7781], ["Lu", 0.8632, 0.8672, 0.6897], ["O", 0.6039, 0.0755, 0.8445], ["Lu", 0.1578, 0.0523, 0.7438], ["Lu", 0.6843, 0.4459, 0.7526], ["O", 0.8437, 0.2261, 0.72], ["Lu", 0.4716, 0.3369, 0.9354], ["O", 0.4017, 0.441, 0.8951], ["O", 0.4409, 0.6956, 0.8356], ["Lu", 0.3256, 0.4315, 0.7444], ["Lu", 0.9661, 0.5948, 0.8103], ["O", 0.5752, 0.2746, 0.9008], ["Lu", 0.7985, 0.0699, 0.7531], ["O", 0.1489, 0.344, 0.9559], ["Lu", 0.6475, 0.4302, 0.8668], ["O", 0.1152, 0.585, 0.8395], ["O", 0.4121, 0.2217, 0.8507], ["Lu", 0.0423, 0.1859, 0.8104], ["O", 0.5159, 0.0083, 0.6658], ["O", 0.9492, 0.0319, 0.7268], ["O", 0.1674, 0.1582, 0.9092], ["Hf", 0.6771, 0.164, 0.6907], ["O", 0.164, 0.3565, 0.6633], ["O", 0.8408, 0.6807, 0.6657], ["O", 0.1183, 0.6324, 0.7178], ["Lu", 0.5132, 0.8589, 0.9368], ["Lu", 0.4825, 0.0814, 0.7575], ["Lu", 0.2558, 0.5353, 0.812], ["O", 0.8362, 0.1742, 0.9606], ["O", 0.0855, 0.0594, 0.8453], ["Lu", 0.2514, 0.256, 0.8696], ["O", 0.8888, 0.196, 0.8396], ["O", 0.5719, 0.282, 0.7849], ["O", 0.0028, 0.8161, 0.9042], ["Lu", 0.2837, 0.525, 0.9271], ["O", 0.0139, 0.0053, 0.7846], ["O", 0.8167, 0.423, 0.8463], ["Lu", 0.8689, 0.8134, 0.7595], ["O", 0.5945, 0.023, 0.9033], ["Lu", 0.1994, 0.541, 0.6869], ["O", 0.591, 0.9798, 0.7273], ["Lu", 0.3194, 0.9613, 0.6836], ["O", 0.7, 0.8609, 0.7775], ["O", 0.6702, 0.8294, 0.9579], ["O", 0.6529, 0.3061, 0.6662], ["Lu", 0.9757, 0.4196, 0.7461], ["Hf", 0.5289, 0.7861, 0.7474], ["Lu", 0.4529, 0.0685, 0.8753], ["O", 0.6879, 0.8287, 0.6627], ["O", 0.4576, 0.7076, 0.9026], ["Lu", 0.149, 0.943, 0.8155], ["O", 0.0068, 0.0362, 0.6643], ["Lu", 0.1479, 0.7433, 0.8768], ["O", 0.2892, 0.9252, 0.9036], ["Lu", 0.1668, 0.9886, 0.9294], ["O", 0.9292, 0.242, 0.7802], ["O", 0.1323, 0.3855, 0.723], ["Lu", 0.9803, 0.1546, 0.9316], ["Lu", 0.4725, 0.3156, 0.6924], ["O", 0.28, 0.2362, 0.7228], ["O", 0.8428, 0.4931, 0.7211], ["O", 0.8634, 0.6698, 0.9609], ["Lu", 0.5375, 0.6543, 0.6862], ["O", 0.499, 0.4768, 0.6626], ["O", 0.4692, 0.499, 0.9582], ["Lu", 0.0119, 0.2038, 0.6921], ["O", 0.9928, 0.9832, 0.9576], ["O", 0.8536, 0.9655, 0.9023], ["Hf", 0.5307, 0.6388, 0.8719], ["O", 0.706, 0.8211, 0.8497], ["O", 0.3326, 0.1393, 0.665], ["Lu", 0.7579, 0.2464, 0.81], ["O", 0.0518, 0.783, 0.7817], ["O", 0.1306, 0.5683, 0.7798], ["O", 0.1674, 0.3634, 0.8458], ["O", 0.2529, 0.3366, 0.7903], ["O", 0.3067, 0.9033, 0.8409], ["O", 0.3757, 0.674, 0.6618], ["Lu", 0.8096, 0.7762, 0.9318], ["O", 0.3016, 0.0855, 0.7841], ["O", 0.5707, 0.225, 0.7214], ["O", 0.3262, 0.1528, 0.9587]]}, "definitions": "The barrier for holes is the channel's valence edge less the insulator's, and that for electrons is the insulator's conduction edge less the channel's. By our own rule, the glass's valence edge passes over one filled level for every 20 anions, which in oxides usually puts it 0.2 to 0.7 eV under the highest, and with nitrogen can put it further. Its conduction edge passes over up to as many empty levels that are spread over fewer than ten atoms.", "run_times": ["r²SCAN and HSE06 on the channel's crystal (4 atoms): 11 s on 16 vCPUs (Intel Xeon).", "melt, quench and vibrations of the glass with PET-MAD, 6 runs (102 atoms): 1,011 to 1,503 s each on 4 vCPUs (Intel Xeon).", "r²SCAN relaxation of the glass in the DFT code, 6 runs (102 atoms): 425 to 1,458 s each on 16 vCPUs (Intel Xeon).", "levels of the glass in the DFT code, once with HSE06 and twice with dielectric-dependent PBE0, 6 runs (102 atoms): 861 to 1,681 s each on 16 vCPUs (Intel Xeon).", "melt and quench of the insulator on the channel with PET-MAD, 10 runs (279 atoms): 492 to 1,626 s each on 16 vCPUs (AMD EPYC, Intel Xeon).", "r²SCAN relaxation of the stack in the DFT code, 10 runs (369 atoms): 461 to 1,441 s each on 16 vCPUs (AMD EPYC, Intel Xeon)."]}